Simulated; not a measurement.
{"formula": "CaSiO3", "space_group": "C2/c", "property": "point defect", "of": {"defect": "Dy on Ca's site", "site": ["Ca", "8f", 0.0869, 0.2407, 0.499]}, "method": {"name": "r²SCAN supercell at one k-point, searched from several starting structures in PBEsol, corrected for its size, and set against HSE06's band edges, with the 4f electrons of Dy held in the core, as many as Dy³⁺ has", "program": "VASP 6.6.1, with our DFT code for the band edges and the permittivity, and pydefect 0.10.1 for the correction", "known_error": "This sort of defect wasn't checked systematically, but donors' levels deeper than 0.1 eV were 0.4 eV from measured ones on average, and anion vacancies' 0.6 eV; any level at which the 4f shell of Dy gains or loses an electron is missing, and so is any charge that needs one; formation energies were 0.5 eV off for Schottky and Frenkel pairs, nearly all in halides, and a like calculation of neutral oxygen vacancies was 0.8 eV off."}, "notes": ["Charges from +1 to −1 were calculated, in a supercell of 90 atoms whose images lie 10.5 Å apart. There, at one mean-value k-point, away from Γ, VASP relaxed twelve defect structures with PBEsol, and then, with r²SCAN, the best at each charge that the defect held. A relaxation stops, often at its first step in the second functional, once it is predicted to gain under 4 meV more in the first or 8 meV in the second, and that gain is counted. One that runs out of steps may have up to 50 meV left. The size correction (after Kumagai and Oba) uses a static permittivity of 7.6 to 10.4 by axis. Of two sites it is on the one that is lowest at a charge of +1, by 0.17 eV in PBEsol. Its other charges were started only there, and on another site its levels may differ.", "This Dy has its usual valence at a charge of +1, so at −1 the last electrons may be trapped on the host's atoms beside it. Only the nearest neighbours are listed, so longer bonds may be left out. HSE06 often makes so wide a gap too narrow, by a few tenths of an eV or, in the widest, by over 2 eV, so levels may lie further from one edge or both than is given, and one just inside the true gap may be missed. The edges' error also passes into the formation energies of charged states, and of those with a shallow or localised carrier.", "The remaining notes are on the crystal's structure and ground state.", "A real form can lie above another if it is made at high pressure or temperature. DFT can also misrank two forms, as r²SCAN puts rutile above anatase, and hcp Co above bcc.", "The gap in r²SCAN is typically 20 to 30% too narrow, by our tests."], "caution": "Some of these results are doubtful; see the notes after them.", "values": {"host_band_gap_eV": 6.54, "stable_charges": [1, -1], "transition_levels": [{"charges": "+1/-1", "above_valence_band_eV": 5.7, "below_conduction_band_eV": 0.84}], "formation_energy_with_fermi_level_at_valence_band_top_eV": {"+1": -4.2, "-1": 7.2}, "formation_energy_with_fermi_level_in_mid_gap_eV": -0.93, "growth_for_these_energies": {"favours_the_defect": "most", "chemical_potentials_from_elements_at_0_K_eV": {"Dy": -3.21, "Ca": -2.46}, "in_equilibrium_with": ["elemental Si", "solid Ca₃Si₂O₇ from the Materials Project", "solid Dy₂Si₂O₇ from the Materials Project"]}}, "structure": {"cell": {"a": 11.806, "b": 6.846, "c": 10.513, "beta": 111.26}, "sites": [["Ca", "4c", 0.25, 0.25, 0], ["Ca", "8f", 0.0869, 0.2407, 0.499], ["Si", "4e", 0, 0.8407, 0.25], ["Si", "8f", 0.1281, 0.4528, 0.2447], ["O", "4e", 0, 0.3581, 0.25], ["O", "8f", 0.0499, 0.0558, 0.8948], ["O", "8f", 0.1116, 0.3061, 0.7477], ["O", "8f", 0.1277, 0.4043, 0.096], ["O", "8f", 0.2293, 0.3989, 0.3876]], "relaxed_in": "r²SCAN", "starting_structure": "a measured one from the Crystallography Open Database"}, "ground_state": {"method": "r²SCAN", "program": "our DFT code", "energy_above_hull_meV_per_atom": 17, "magnetic_order": "none"}, "notes_on_the_results": {"notes": ["Aligned by the mean electrostatic potential, HSE06's valence-band top lies 0.79 eV below r²SCAN's, and its conduction-band bottom 0.30 eV above r²SCAN's, whose gap is 5.45 eV with the supercell's settings. Unless it is said below, a deep level stays put while those edges move, so its depth changes by that edge's shift.", "The level (+1/−1) takes more than one electron at once (negative U), and there the charge 0 lies 0.55 eV higher with its electron self-trapped (and its self-interaction taken out).", "At a charge of +1, it has 8 O at 2.17 to 2.56 Å, where Ca had 8 O at 2.27 to 2.61 Å. At a charge of −1, it has 7 O at 2.16 to 2.72 Å, where Ca had 8 O at 2.27 to 2.61 Å (of which 1 O is now 3.17 Å away), and lies 0.4 Å off the site, and one O atom has moved 1.6 Å off its site.", "The 4f electrons of Dy are held in the core, so any band edge, level or trapping that they would bring is left out. At a charge of −1 the extra electrons spread widely from each of the search's usual starting structures that settled in PBEsol, whose conduction band lies too low. So four distorted starting structures were relaxed again at a k-point where that band lies 0.66 eV higher. The lowest structure that kept those electrons localised was relaxed in r²SCAN at the usual k-point, and kept them there too.", "These further numbers aren't settled. The distortion that traps the electron costs 3.70 eV, so that its light would peak at 2.54 eV.", "With the Fermi level at the valence-band top, the formation energy is 2.05 eV at a charge of 0. By these runs that charge is never stable.", "O₂ is taken as no richer than at 1000 K and 1 bar, and all else is at 0 K. With the Fermi level less than 4.20 eV above the valence-band top its energy is below zero, so it would form until it had pushed the Fermi level back.", "The remaining notes are on the crystal's structure and ground state.", "The crystal lies 17 meV per atom above another structure of this formula, a measured one (COD 9005777) in space group P-1."]}, "run_times": {"this_property": ["Our DFT code, r²SCAN single point (30 atoms, 24 k-points): 11 s on 4 vCPUs (AMD EPYC).", "Our DFT code, HSE06 single point with band energies (30 atoms, 15 k-points, bands at 1 k-point): 64 s on 16 vCPUs (AMD EPYC).", "Our DFT code, r²SCAN single point with band energies (30 atoms, 63 k-points, bands at 4 k-points): 11 s on 16 vCPUs (AMD EPYC).", "Our DFT code, r²SCAN DFPT Γ-point phonons, permittivity and Born charges with their ground state (30 atoms, 24 k-points, further k-points of its own for the field's response): 6 s on one H100 GPU.", "pydefect, finite-size charge corrections, 15 runs: 2 to 3 s each on 4 vCPUs (AMD EPYC), summing to 36 s.", "Its runs, timed or not, include those on the perfect crystal, and any on an element, but not those behind its hull of competing phases."]}}